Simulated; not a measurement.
{"series": "added Cl (1 for each (1×1) cell), on bare (100) faces of the class: group IV", "what_changes": "the material, and with it the slab's cell and thickness", "about": "These values are gathered from the members' own records, and the series may have further members that aren't given here. A pair of members is compared in the methods that have both. The methods disagree on it if two put it in opposite orders, each by more than any stated margin, and it's otherwise too close to tell if one is within that margin. Signs are counted likewise. A percentage is null where the mean size is within the margin. Agreement between methods doesn't show that they're right.", "quantities": [{"quantity": "the mean energy of 1/2 Cl₂(g) → Cl(surface), in eV", "methods_and_checks": ["r²SCAN+rVV10, on the lowest structures that a search on learned potentials and DFT's relaxations found. A mean or a change counts from the starting surface. RPBE, rev-vdW-DF2 and HSE06 are single points on the r²SCAN+rVV10 structures and lattice, and of those only rev-vdW-DF2 has dispersion. The cell keeps the untreated lattice, so a modified layer can be strained. Energies have no zero-point, thermal or spin–orbit terms, and none is a barrier. Against measurements, r²SCAN+rVV10 overbound atoms on metals by a mean 12% of their bonds (28% for halogens), where RPBE erred by 5%, and its shifts of levels were off by 38%. Both missed our marks. No binding energy was checked on a semiconductor."], "members": [{"member": "bare Ge(100), with buckled dimers (p(2×2)), at 6.3 per nm²", "note": "The added atoms lie on the surface, and break none of its back bonds. Its own record lists a doubt.", "r²SCAN+rVV10": -2.24, "RPBE": -1.74, "rev-vdW-DF2": -1.96, "HSE06": -2.05}, {"member": "bare Si(100), with buckled dimers (p(2×2)), at 6.8 per nm²", "note": "The added atoms lie on the surface, and break none of its back bonds.", "r²SCAN+rVV10": -2.85, "RPBE": -2.36, "rev-vdW-DF2": -2.62, "HSE06": -2.67}, {"member": "bare Si₀.₅Ge₀.₅(100), with buckled dimers (p(2×2)), at 6.5 per nm²", "note": "The added atoms lie on the surface, and break none of its back bonds.", "r²SCAN+rVV10": -2.53, "RPBE": -2.01, "rev-vdW-DF2": -2.25, "HSE06": -2.34}, {"member": "bare diamond(100), with symmetric dimers (2×1), at 15.8 per nm²", "note": "Back bonds broken in the cell: 32. Added atoms that lie beneath a neighbour: 0. Atoms other than H, N, O, S and halogens that lie over 1.2 Å from the starting places that they best match: 30 C (up to 3.6 Å; 16 lifted by over 1.5 Å, and at most 3.4). With so many moved, another matching of the atoms could give far fewer broken and new bonds. New bonds among the surface's own atoms: 16 C–C.", "r²SCAN+rVV10": -1.07, "RPBE": -0.62, "rev-vdW-DF2": -0.91, "HSE06": -0.75}], "agreement": {"margin": 0.03, "all methods": {"on_each_member's_sign": {"agree": 4, "disagree": 0}, "on_each_pair's_order": {"agree": 6, "disagree": 0}}, "RPBE against r²SCAN+rVV10": {"on_each_member's_sign": {"agree": 4, "disagree": 0}, "on_each_pair's_order": {"agree": 6, "disagree": 0}, "mean_difference": 0.49, "mean_absolute_difference_as_percent_of_the_mean_size": 22.6, "mean_absolute_difference_in_changes_between_members_as_percent_of_their_mean_size": 3.9}, "rev-vdW-DF2 against r²SCAN+rVV10": {"on_each_member's_sign": {"agree": 4, "disagree": 0}, "on_each_pair's_order": {"agree": 6, "disagree": 0}, "mean_difference": 0.238, "mean_absolute_difference_as_percent_of_the_mean_size": 10.9, "mean_absolute_difference_in_changes_between_members_as_percent_of_their_mean_size": 7.3}, "HSE06 against r²SCAN+rVV10": {"on_each_member's_sign": {"agree": 4, "disagree": 0}, "on_each_pair's_order": {"agree": 6, "disagree": 0}, "mean_difference": 0.22, "mean_absolute_difference_as_percent_of_the_mean_size": 10.1, "mean_absolute_difference_in_changes_between_members_as_percent_of_their_mean_size": 7.5}}}, {"quantity": "the rise of the vacuum level over the slab's inside, in eV", "methods_and_checks": [{"for": ["bare Ge(100), with buckled dimers (p(2×2)), at 6.3 per nm²", "bare Si(100), with buckled dimers (p(2×2)), at 6.8 per nm²", "bare Si₀.₅Ge₀.₅(100), with buckled dimers (p(2×2)), at 6.5 per nm²"], "about": "r²SCAN+rVV10, on the lowest structures that a search on learned potentials and DFT's relaxations found. A mean or a change counts from the starting surface. RPBE, rev-vdW-DF2 and HSE06 are single points on the r²SCAN+rVV10 structures and lattice, and of those only rev-vdW-DF2 has dispersion. The cell keeps the untreated lattice, so a modified layer can be strained. Energies have no zero-point, thermal or spin–orbit terms, and none is a barrier. Against measurements, r²SCAN+rVV10 overbound atoms on metals by a mean 12% of their bonds (28% for halogens), where RPBE erred by 5%, and its shifts of levels were off by 38%. Both missed our marks. No binding energy was checked on a semiconductor."}, {"for": ["bare diamond(100), with symmetric dimers (2×1), at 15.8 per nm²"], "about": "r²SCAN+rVV10, on the lowest structures that a search on learned potentials and DFT's relaxations found. A mean or a change counts from the starting surface. RPBE, rev-vdW-DF2 and HSE06 are single points on the r²SCAN+rVV10 structures and lattice, and of those only rev-vdW-DF2 has dispersion. The cell keeps the untreated lattice, so a modified layer can be strained. Energies have no zero-point, thermal or spin–orbit terms, and none is a barrier. Against measurements, r²SCAN+rVV10 overbound atoms on metals by a mean 12% of their bonds (28% for halogens), where RPBE erred by 5%, and its shifts of levels were off by 38%. Both missed our marks. No binding energy was checked on a semiconductor. A rebuilt layer's shift of levels depends on the structure that its search ended in, which all the methods share. In 76 such layers a second search moved it by a mean 22% (0.24 eV) in r²SCAN+rVV10, and by up to 2 eV, with a change of sign. It moved 78 plain overlayers' shifts by a mean 4%, and seven of those by 0.05 to 0.5 eV."}], "members": [{"member": "bare Ge(100), with buckled dimers (p(2×2)), at 6.3 per nm²", "note": "Its own record lists a doubt.", "r²SCAN+rVV10": 1.38, "RPBE": 1.42, "rev-vdW-DF2": 1.42, "HSE06": 1.52}, {"member": "bare Si(100), with buckled dimers (p(2×2)), at 6.8 per nm²", "r²SCAN+rVV10": 0.66, "RPBE": 0.68, "rev-vdW-DF2": 0.7, "HSE06": 0.77}, {"member": "bare Si₀.₅Ge₀.₅(100), with buckled dimers (p(2×2)), at 6.5 per nm²", "r²SCAN+rVV10": 1.04, "RPBE": 1.09, "rev-vdW-DF2": 1.09, "HSE06": 1.17}, {"member": "bare diamond(100), with symmetric dimers (2×1), at 15.8 per nm²", "r²SCAN+rVV10": 0.27, "RPBE": 0.09, "rev-vdW-DF2": -0.09, "HSE06": 0.3}], "agreement": {"margin": 0.03, "all methods": {"on_each_member's_sign": {"agree": 3, "disagree": 1}, "on_each_pair's_order": {"agree": 6, "disagree": 0}}, "RPBE against r²SCAN+rVV10": {"on_each_member's_sign": {"agree": 4, "disagree": 0}, "on_each_pair's_order": {"agree": 6, "disagree": 0}, "mean_difference": -0.0175, "mean_absolute_difference_as_percent_of_the_mean_size": 8.7, "mean_absolute_difference_in_changes_between_members_as_percent_of_their_mean_size": 19.1}, "rev-vdW-DF2 against r²SCAN+rVV10": {"on_each_member's_sign": {"agree": 3, "disagree": 1}, "on_each_pair's_order": {"agree": 6, "disagree": 0}, "mean_difference": -0.0575, "mean_absolute_difference_as_percent_of_the_mean_size": 14.6, "mean_absolute_difference_in_changes_between_members_as_percent_of_their_mean_size": 33.2}, "HSE06 against r²SCAN+rVV10": {"on_each_member's_sign": {"agree": 4, "disagree": 0}, "on_each_pair's_order": {"agree": 6, "disagree": 0}, "mean_difference": 0.102, "mean_absolute_difference_as_percent_of_the_mean_size": 12.2, "mean_absolute_difference_in_changes_between_members_as_percent_of_their_mean_size": 9.4}}}]}